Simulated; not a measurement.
{"formula": "NiTeS2", "space_group": "R-3m", "property": "magnetic ground state among collinear orders", "method": {"name": "r²SCAN", "program": "dft", "known_error": "On metals of V to Ni other than oxides and halides in our tests, it told rightly whether a magnet has a net moment or is an antiferromagnet in 82 of 96, made strong magnets' net moments 14% too large on average, and gave moments to 13 of 22 that have no magnetic order. Its competing phases and elements may have used any of our builds. Put on one zero, their energies agreed within 0.13 meV per atom in nine of ten, but about one magnetic run in fifty ended in another state."}, "notes": ["The moments are spins alone, and a site's is that within a sphere whose radius is about 0.4 of its atom's shortest bond.", "The values with spin–orbit coupling rest on a further run, with no atom moved and the spins started along c. All the others leave it out.", "Plain r²SCAN's moments in the antiferromagnetic metals that we tested were about right where the measured ones are large, but 1 to 2 μB too high where those are about 2 μB or less. Plain r²SCAN also gives moments, small or large, to many metals that have no magnetic order.", "Without a U, r²SCAN can turn an insulating sulfide or selenide with moments into a metal, as r²SCAN did GaV₄S₈ in our tests, though most such metals had no gap in HSE06 either."], "caution": "Some of these results are doubtful; see the notes after them.", "values": {"magnetic_order": "antiferromagnetic", "kind_of_order_is_decided_in_this_method": true, "net_moment_μB_per_formula_unit": 0.0, "site_moments_μB": {"Ni": [0.95, -0.95]}, "with_spin_orbit": {"sizes_of_spin_moments_μB": {"Ni": 0.94}}, "without_it_on_the_same_k_points": {"sizes_of_spin_moments_μB": {"Ni": 0.94}}, "list_of_orders": [{"order": "the ground state's order (spins opposed in 2/3 of the Ni–Ni pairs at 3.48 Å, 2/3 at 6.02 Å and 1/3 at 7.87 Å)", "energy_meV_per_magnetic_atom": -11.9}, {"order": "spins opposed in 1/3 of the Ni–Ni pairs at 3.48 Å, 2/3 at 6.02 Å and 1/6 at 7.87 Å", "energy_meV_per_magnetic_atom": -0.2}, {"order": "parallel spins", "energy_meV_per_magnetic_atom": 0}, {"order": "spins opposed in none of the Ni–Ni pairs at 3.48 Å, none at 6.02 Å and all at 7.87 Å", "energy_meV_per_magnetic_atom": 4.8}]}, "structure": {"cell": {"a": 3.481, "c": 22.796}, "sites": [["Ni", "3a", 0, 0, 0], ["Te", "3b", 0, 0, 0.5], ["S", "6c", 0, 0, 0.3855]], "relaxed_in": "r²SCAN", "starting_structure": "a calculated one from the Alexandria database"}, "ground_state": {"method": "r²SCAN", "program": "dft", "energy_above_hull_meV_per_atom": 120}, "notes_on_the_results": {"notes": ["By their coarse meshes of k-points, the list's energies can be several meV off.", "Spins are opposed in 2/3 of the Ni–Ni pairs at 3.48 Å. The spins form alternating (101) layers, 3.0 Å apart.", "This is the lowest state found from 11 collinear starts. The list's distances and energies, per Ni, are from rougher runs with fewer k-points, on the structure relaxed from parallel spins. With the two compared states relaxed and with the full k-points, this state lies 6.4 meV per Ni below parallel spins. The list leaves out further states, from +6.0 up."]}}